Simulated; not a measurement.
{"formula": "VW3(PO4)6", "space_group": "P1", "property": "orbital make-up of the electronic states", "method": {"name": "r²SCAN+U (U = 1 eV on V and 3 eV on W), with Löwdin's projections of the states", "program": "our DFT code", "known_error": "In our tests on eleven compounds of Cr to Ni, VASP's U, which acts on other orbitals than our DFT code's, gave the d states 1 to 9 points more of the valence edge, in one made the lowest empty state another band's, and moved the d states' centre up by up to 0.4 eV and the anion's p down by up to 0.6 in the five where those were compared, while another choice of orbitals often changes a share by 10 to 60% of itself."}, "notes": ["Our DFT code projects the states on free atoms' orbitals, made orthogonal by Löwdin's method, and our own script averages over energy, so counts and shares are approximate.", "A shell's centre is the mean energy of the middle 80% of its filled states, over all its element's atoms, and its marks are the means around their 10% and 90% points. Its count includes its share of the bonds, so a formally empty shell has one too.", "What a shell has below the lowest energy that is counted, as in the 2s bands of N, O and F, is left out, so its count can be short.", "Energies are from the valence-band top, and states are counted down to −12 eV. A shell may have gaps between its marks, so its centre is a mean and needn't be a level. Weight in a distant band can pull a mark far out, and the centre too.", "The U lowers the filled states of the shell that it acts on and raises the empty ones, so these figures depend on its size.", "The shares of the highest filled and the lowest empty state are means over any states that are degenerate with them. Those within 0.3 eV can differ, since a flatter band nearby can outweigh that state.", "The rest of the states lies in shells that aren't named, such as most elements' outer s, or in no orbital, as between the atoms. Most metals' empty p shells aren't projected on, so their neighbours' counts and shares take in part of that weight.", "These states are calculated without spin–orbit coupling, which would split W 5d.", "The remaining notes are on the crystal's structure and ground state.", "The gap in r²SCAN+U may be too narrow, but a U on Mo or W can also open a gap in a crystal that is really a metal.", "The magnetic orders were compared without spin–orbit coupling, which is strong on W, and can change which is lowest.", "r²SCAN+U can choose the wrong magnetic order, or give one to a crystal that really has none.", "With a U, an order of the d orbitals can distort a crystal far more than it really does."], "caution": "The crystal's structure or ground state is in some doubt; see the notes after the results.", "structure": {"cell": {"a": 8.567, "b": 8.569, "c": 8.826, "alpha": 61.15, "beta": 89.96, "gamma": 60.05}, "sites": [["V", "1a", 0, 0, 0], ["W", "1a", 0.2885, 0.4285, 0.8613], ["W", "1a", 0.4982, 0.9923, 0.5044], ["W", "1a", 0.7822, 0.437, 0.352], ["P", "1a", 0.1055, 0.5028, 0.1789], ["P", "1a", 0.1741, 0.9303, 0.684], ["P", "1a", 0.3916, 0.9291, 0.1793], ["P", "1a", 0.6177, 0.206, 0.6836], ["P", "1a", 0.6713, 0.2181, 0.1748], ["P", "1a", 0.8925, 0.4948, 0.6825], ["O", "1a", 0.0162, 0.1384, 0.5092], ["O", "1a", 0.0852, 0.4622, 0.7124], ["O", "1a", 0.111, 0.6828, 0.1583], ["O", "1a", 0.1375, 0.4848, 0.0111], ["O", "1a", 0.1663, 0.9378, 0.8491], ["O", "1a", 0.1753, 0.7435, 0.6982], ["O", "1a", 0.199, 0.972, 0.1435], ["O", "1a", 0.2591, 0.2854, 0.3512], ["O", "1a", 0.3648, 0.8993, 0.6519], ["O", "1a", 0.3998, 0.1167, 0.0337], ["O", "1a", 0.4512, 0.8893, 0.366], ["O", "1a", 0.4527, 0.3568, 0.7279], ["O", "1a", 0.4894, 0.3979, 0.0105], ["O", "1a", 0.5504, 0.0883, 0.6494], ["O", "1a", 0.5503, 0.7277, 0.188], ["O", "1a", 0.6228, 0.098, 0.3435], ["O", "1a", 0.6291, 0.3615, 0.5066], ["O", "1a", 0.7283, 0.3412, 0.2187], ["O", "1a", 0.7436, 0.7125, 0.6563], ["O", "1a", 0.7993, 0.0453, 0.8387], ["O", "1a", 0.8287, 0.0585, 0.1488], ["O", "1a", 0.8485, 0.5164, 0.4981], ["O", "1a", 0.8814, 0.3202, 0.8324], ["O", "1a", 0.9124, 0.5365, 0.1855]], "relaxed_in": "r²SCAN+U (U = 1 eV on V and 3 eV on W)", "starting_structure": "a calculated one from the Materials Project"}, "values": {"filled_shells": {"V 3d": {"electrons_per_atom": 3.0, "centre_eV": -2.28, "lower_mark_eV": -7.1, "upper_mark_eV": 0.0}, "W 5d": {"electrons_per_atom": 3.2, "centre_eV": -5.94, "lower_mark_eV": -10.2, "upper_mark_eV": -0.7}, "P 3p": {"electrons_per_atom": 1.0, "centre_eV": -7.18, "lower_mark_eV": -9.3, "upper_mark_eV": -3.9}, "O 2p": {"electrons_per_atom": 5.0, "centre_eV": -5.0, "lower_mark_eV": -8.9, "upper_mark_eV": -2.5}}, "shares_within_0.3_eV_of_the_valence_band_top_percent": {"V 3d": 67, "O 2p": 23, "W 5d": 6, "P 3p": 2, "the rest": 3}, "shares_within_0.3_eV_of_the_conduction_band_bottom_percent": {"W 5d": 66, "O 2p": 23, "P 3p": 4, "V 3d": 3, "the rest": 5}, "shares_of_the_highest_filled_state_percent": {"V 3d": 63, "O 2p": 26, "W 5d": 7, "P 3p": 1, "the rest": 2}, "shares_of_the_lowest_empty_state_percent": {"W 5d": 68, "O 2p": 21, "P 3p": 5, "V 3d": 1, "the rest": 6}, "other_spins_edge_below_the_valence_band_top_eV": 2.04, "other_spins_edge_above_the_conduction_band_bottom_eV": 0.54, "top_and_bottom_have_opposite_spins": false}, "ground_state": {"method": "r²SCAN+U", "program": "our DFT code", "energy_above_hull_meV_per_atom": 3, "magnetic_order": "ferromagnetic", "kind_of_order_is_decided_in_this_method": false}, "notes_on_the_results": {"notes": ["The remaining notes are on the crystal's structure and ground state.", "The crystal's relaxation began in space group R3 with 34 atoms in the primitive cell, and didn't keep that symmetry.", "The magnetic order is undecided, since an order that lay near or below parallel spins in rougher runs has no final run on this structure.", "The electrons with a U may settle in several states, and this is the lowest that a search found in this cell."]}, "run_times": {"this_property": ["Our DFT code, r²SCAN+U single point with density of states (68 atoms, 48 k-points, 256-point k-mesh for the density of states, spin-polarised): 38 min on 16 vCPUs (AMD EPYC)."]}}